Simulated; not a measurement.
{"pair": "Sc–Os", "atomic_numbers": [21, 76], "series": ["Short-range repulsion between Sc and another atom", "Short-range repulsion between Os and another atom"], "about": "The energy of two neutral atoms as they're pushed together, over that of the separate atoms in the same method. It sets how an ion scatters and slows in plasma etching, sputtering and implantation. Each value is that of the lowest electronic state found with the nuclei at rest. A real collision can be too fast to stay in that state, and can eject electrons, and in a solid the neighbours change the last few eV.", "method": "All-electron calculations in PySCF, spin-unrestricted, with scalar relativity (spin-free X2C), Gaussian nuclei, density fitting and no spin–orbit coupling. The basis is Dyall's uncontracted all-electron triple-zeta one, to which we added even-tempered diffuse functions, and d and f functions in its gaps. It has no counterpoise correction. Of the functionals, r²SCAN is the main one, and only ωB97M-V has a term for dispersion.", "search": "At each distance r²SCAN searched the spins and the numbers of filled σ, π, δ and φ orbitals, in the like double-zeta basis, with real orbitals and the symmetry C2v. It moved one electron at a time, tried the neighbouring distances' configurations and orbitals, and tried opposite spins on the two atoms. The other methods ranked up to twelve of its configurations within 2 eV of its lowest, in that basis. Its own lowest few and each of theirs were then run in the triple-zeta basis, where each method gives its lowest. They all start from r²SCAN's orbitals, so they can miss a state that it puts higher or lacks, as where Hartree–Fock would part the two spins further, or slide into another of the same symmetry. No solution's stability was tested, so one may be a saddle point, and too high. For each free atom, up to eight within 2 eV were run in every method. A d-block atom was also run from every high-spin filling of its s and d orbitals, and of their hybrids. Under about 100 eV, Hartree–Fock then made a like search of its own for the pair, and gives the lower of its two results. MP2 and CCSD(T) weren't run on that search's states.", "correlated_methods": "CCSD(T) is unrestricted MP2 in the triple-zeta basis, plus the difference between CCSD(T) and MP2 in the double-zeta one, without its highest empty orbitals. For the pair it's the lowest over the configurations that are lowest in r²SCAN, ωB97M-V or MP2. A run with an amplitude over 0.6 has broken down, and isn't counted, for the pair or for an atom. CCSD(T) also needs the same Hartree–Fock determinant in both bases. So under 100 eV it isn't given where a jump in the difference between their MP2 correlation energies suggests otherwise, as at about 0.2% of points. MP2 and CCSD(T) correlate the outer 39 of the 97 electrons, and are given only at distances where a gap still lies between those and the rest. In MP2 tests of four heavy pairs that freeze shallow shells, that raised the repulsion by up to 4% at 20 to 110 eV, and by up to 16% at a few eV.", "formulas": "ZBL, Kr–C and Molière aren't calculations of this pair. They're the general screened Coulomb formulas that simulators of sputtering and implantation use, with the last two on Firsov's screening length, as in SDTrimSP's manual (Mutzke et al., report IPP 2019-02).", "numerical_checks": "A sample of 89 pairs was searched again, about twice as widely. Atoms with open d shells are the hardest to search, and there is one such atom in 39 of those pairs, and two in 14. Of the sample's 1845 distances, the second search was over 0.05 eV lower at 5 (at worst by 0.08 eV, for Mg–La at 2.2 Å, or 4% of its energy of 2.11 eV), and the first at 4 (at worst by 0.12 eV, for Br–Zr at 2 Å, or 7.1% of its energy of -1.67 eV). At 24 test geometries of 12 pairs, a much finer grid, exact integrals on the same density, and dropping fewer nearly dependent functions each moved r²SCAN's repulsion by at most 0.004 eV, and at most 0.7%.", "lab_check": "This sort of pair hasn't been checked against measurements, which we have only for pairs of noble gases. Pairs of noble gases missed our check against 26 curves of 14 pairs, which were fitted to the scattering of fast beams between 1954 and 1974, and mostly come from one review (Leonas, Sov. Phys. Usp. 15, 266 (1973)). At the middles of those curves, from 0.4 to 78 eV, r²SCAN's closest approach is off by a mean 5.4% (the mark was 5%, the signed mean is +3.7% and the worst 13%), CCSD(T)'s by 5.4% and the ZBL formula's by 9.7%. In its changes between pairs, of a mean 0.61 Å, r²SCAN is off by 21% (the mark was a third), with the right sign in 219 of the 222 over 0.1 Å.", "doubts": ["All the methods lack spin–orbit coupling, which is strong in Os. In rough tests of six pairs with W, Pt, Pb or Bi (smeared r²SCAN without spin, in the double-zeta basis), it raised the repulsion by 8 to 48% at 2 to 5 eV, and moved it by up to 5% near 35 eV, and by at most 0.6% over 200 eV. So the last few eV are probably too low, and the free atom's spin needn't be the real one's.", "Some of these results are doubtful; see the notes after them."], "free_atoms_in_r²SCAN": {"Sc": {"spin": 1, "highest_filled_level_eV": -3.69}, "Os": {"spin": 4, "highest_filled_level_eV": -5.02}}, "energies_eV": [{"distance_Å": 0.3, "r²SCAN": 9009.1, "LDA": 8990.4, "PBE0": 9004.9, "ωB97M-V": 9009.5, "Hartree–Fock": 9014.4, "ZBL": 9784.2, "Kr–C": 9090.4, "Molière": 9684.0}, {"distance_Å": 0.35, "r²SCAN": 6026.9, "LDA": 6010.3, "PBE0": 6023.5, "ωB97M-V": 6027.4, "Hartree–Fock": 6033.4, "ZBL": 6556.1, "Kr–C": 6068.1, "Molière": 6766.8}, {"distance_Å": 0.4, "r²SCAN": 4131.6, "LDA": 4117.7, "PBE0": 4129.2, "ωB97M-V": 4132.3, "Hartree–Fock": 4138.1, "ZBL": 4546.7, "Kr–C": 4183.2, "Molière": 4875.1}, {"distance_Å": 0.45, "r²SCAN": 2894.8, "LDA": 2883.3, "PBE0": 2893.5, "ωB97M-V": 2895.9, "Hartree–Fock": 2901.8, "MP2": 2893.7, "CCSD(T)": 2896.2, "ZBL": 3241.2, "Kr–C": 2959.7, "Molière": 3589.5}, {"distance_Å": 0.5, "r²SCAN": 2080.2, "LDA": 2070.2, "PBE0": 2079.2, "ωB97M-V": 2081.3, "Hartree–Fock": 2086.6, "MP2": 2077.9, "CCSD(T)": 2080.7, "ZBL": 2362.8, "Kr–C": 2139.8, "Molière": 2685.5}, {"distance_Å": 0.6, "r²SCAN": 1144.3, "LDA": 1136.4, "PBE0": 1144.0, "ωB97M-V": 1145.8, "Hartree–Fock": 1151.8, "MP2": 1141.9, "CCSD(T)": 1145.1, "ZBL": 1323.2, "Kr–C": 1177.8, "Molière": 1554.8}, {"distance_Å": 0.7, "r²SCAN": 653.6, "LDA": 647.0, "PBE0": 653.7, "ωB97M-V": 655.2, "Hartree–Fock": 662.3, "MP2": 650.5, "CCSD(T)": 654.3, "ZBL": 780.9, "Kr–C": 683.5, "Molière": 928.8}, {"distance_Å": 0.8, "r²SCAN": 375.6, "LDA": 370.3, "PBE0": 375.9, "ωB97M-V": 377.2, "Hartree–Fock": 383.8, "MP2": 372.6, "CCSD(T)": 376.3, "ZBL": 479.2, "Kr–C": 412.3, "Molière": 567.0}, {"distance_Å": 0.9, "r²SCAN": 219.2, "LDA": 214.9, "PBE0": 219.6, "ωB97M-V": 220.7, "Hartree–Fock": 226.8, "MP2": 216.6, "CCSD(T)": 220.0, "ZBL": 303.2, "Kr–C": 255.9, "Molière": 351.8}, {"distance_Å": 1.0, "r²SCAN": 129.8, "LDA": 126.1, "PBE0": 130.2, "ωB97M-V": 131.4, "Hartree–Fock": 137.3, "MP2": 127.5, "CCSD(T)": 130.8, "ZBL": 196.7, "Kr–C": 162.2, "Molière": 221.0}, {"distance_Å": 1.1, "r²SCAN": 76.87, "LDA": 73.52, "PBE0": 77.31, "ωB97M-V": 78.41, "Hartree–Fock": 84.3, "MP2": 74.77, "CCSD(T)": 77.94, "ZBL": 130.5, "Kr–C": 104.5, "Molière": 140.2}, {"distance_Å": 1.2, "r²SCAN": 44.39, "LDA": 41.28, "PBE0": 44.85, "ωB97M-V": 45.93, "Hartree–Fock": 51.82, "MP2": 42.41, "CCSD(T)": 45.56, "ZBL": 88.27, "Kr–C": 68.14, "Molière": 89.73}, {"distance_Å": 1.3, "r²SCAN": 24.18, "LDA": 21.24, "PBE0": 24.67, "ωB97M-V": 25.73, "Hartree–Fock": 31.59, "MP2": 22.26, "CCSD(T)": 25.38, "ZBL": 60.77, "Kr–C": 44.86, "Molière": 57.82}, {"distance_Å": 1.4, "r²SCAN": 11.74, "LDA": 8.956, "PBE0": 12.28, "ωB97M-V": 13.33, "Hartree–Fock": 19.16, "MP2": 9.844, "CCSD(T)": 12.94, "ZBL": 42.53, "Kr–C": 29.76, "Molière": 37.48}, {"distance_Å": 1.5, "r²SCAN": 4.332, "LDA": 1.671, "PBE0": 4.936, "ωB97M-V": 5.968, "Hartree–Fock": 11.81, "MP2": 2.413, "CCSD(T)": 5.504, "ZBL": 30.2, "Kr–C": 19.86, "Molière": 24.42}, {"distance_Å": 1.6, "r²SCAN": 0.139, "LDA": -2.421, "PBE0": 0.806, "ωB97M-V": 1.844, "Hartree–Fock": 7.703, "MP2": -1.813, "CCSD(T)": 1.277, "ZBL": 21.74, "Kr–C": 13.33, "Molière": 15.98}, {"distance_Å": 1.8, "r²SCAN": -3.272, "LDA": -5.47, "PBE0": -2.516, "ωB97M-V": -1.44, "Hartree–Fock": 3.424, "MP2": -4.769, "CCSD(T)": -2.227, "ZBL": 11.67, "Kr–C": 6.077, "Molière": 6.921}, {"distance_Å": 2.0, "r²SCAN": -4.43, "LDA": -6.483, "PBE0": -3.634, "ωB97M-V": -2.532, "Hartree–Fock": 1.745, "MP2": -3.131, "CCSD(T)": -3.204, "ZBL": 6.517, "Kr–C": 2.807, "Molière": 3.035}], "closest_approach": {"about": "The turning point of a head-on collision with that energy in the centre-of-mass frame, by interpolating each method's energies.", "values": [{"energy_eV": 1, "distance_Å": {"r²SCAN": 1.573, "LDA": 1.513, "PBE0": 1.593, "ωB97M-V": 1.634, "MP2": 1.527, "CCSD(T)": 1.61, "ZBL": 2.714, "Kr–C": 2.272, "Molière": 2.273}, "formulas'_errors_in_%_of_r²SCAN's_distance": {"ZBL": 72.5, "Kr–C": 44.4, "Molière": 44.5}, "of_the_methods_but_Hartree–Fock": {"spread_in_%_of_r²SCAN's_distance": 7.7, "against_ZBL": "all stop the atoms closer together"}}, {"energy_eV": 3, "distance_Å": {"r²SCAN": 1.526, "LDA": 1.477, "PBE0": 1.539, "ωB97M-V": 1.564, "Hartree–Fock": 1.837, "MP2": 1.49, "CCSD(T)": 1.551, "ZBL": 2.284, "Kr–C": 1.983, "Molière": 2.003}, "formulas'_errors_in_%_of_r²SCAN's_distance": {"ZBL": 49.7, "Kr–C": 30.0, "Molière": 31.3}, "of_the_methods_but_Hartree–Fock": {"spread_in_%_of_r²SCAN's_distance": 5.7, "against_ZBL": "all stop the atoms closer together"}}, {"energy_eV": 10, "distance_Å": {"r²SCAN": 1.419, "LDA": 1.389, "PBE0": 1.426, "ωB97M-V": 1.439, "Hartree–Fock": 1.538, "MP2": 1.398, "CCSD(T)": 1.433, "ZBL": 1.852, "Kr–C": 1.673, "Molière": 1.712}, "formulas'_errors_in_%_of_r²SCAN's_distance": {"ZBL": 30.5, "Kr–C": 17.9, "Molière": 20.6}, "of_the_methods_but_Hartree–Fock": {"spread_in_%_of_r²SCAN's_distance": 3.5, "against_ZBL": "all stop the atoms closer together"}}, {"energy_eV": 30, "distance_Å": {"r²SCAN": 1.266, "LDA": 1.25, "PBE0": 1.269, "ωB97M-V": 1.274, "Hartree–Fock": 1.31, "MP2": 1.256, "CCSD(T)": 1.272, "ZBL": 1.502, "Kr–C": 1.398, "Molière": 1.452}, "formulas'_errors_in_%_of_r²SCAN's_distance": {"ZBL": 18.6, "Kr–C": 10.4, "Molière": 14.7}, "of_the_methods_but_Hartree–Fock": {"spread_in_%_of_r²SCAN's_distance": 1.9, "against_ZBL": "all stop the atoms closer together"}}, {"energy_eV": 100, "distance_Å": {"r²SCAN": 1.05, "LDA": 1.043, "PBE0": 1.051, "ωB97M-V": 1.053, "Hartree–Fock": 1.065, "MP2": 1.046, "CCSD(T)": 1.052, "ZBL": 1.168, "Kr–C": 1.11, "Molière": 1.176}, "formulas'_errors_in_%_of_r²SCAN's_distance": {"ZBL": 11.2, "Kr–C": 5.7, "Molière": 11.9}, "of_the_methods_but_Hartree–Fock": {"spread_in_%_of_r²SCAN's_distance": 0.9, "against_ZBL": "all stop the atoms closer together"}}, {"energy_eV": 300, "distance_Å": {"r²SCAN": 0.841, "LDA": 0.838, "PBE0": 0.842, "ωB97M-V": 0.842, "Hartree–Fock": 0.846, "MP2": 0.84, "CCSD(T)": 0.842, "ZBL": 0.902, "Kr–C": 0.866, "Molière": 0.934}, "formulas'_errors_in_%_of_r²SCAN's_distance": {"ZBL": 7.2, "Kr–C": 2.9, "Molière": 11.0}, "of_the_methods_but_Hartree–Fock": {"spread_in_%_of_r²SCAN's_distance": 0.5, "against_ZBL": "all stop the atoms closer together"}}, {"energy_eV": 1000, "distance_Å": {"r²SCAN": 0.624, "LDA": 0.622, "PBE0": 0.624, "ωB97M-V": 0.624, "Hartree–Fock": 0.625, "MP2": 0.623, "CCSD(T)": 0.624, "ZBL": 0.652, "Kr–C": 0.629, "Molière": 0.685}, "formulas'_errors_in_%_of_r²SCAN's_distance": {"ZBL": 4.6, "Kr–C": 0.9, "Molière": 9.9}, "of_the_methods_but_Hartree–Fock": {"spread_in_%_of_r²SCAN's_distance": 0.3, "against_ZBL": "all stop the atoms closer together"}}, {"energy_eV": 3000, "distance_Å": {"r²SCAN": 0.4448, "LDA": 0.4442, "PBE0": 0.4447, "ωB97M-V": 0.4449, "Hartree–Fock": 0.4451, "ZBL": 0.4619, "Kr–C": 0.448, "Molière": 0.4806}, "formulas'_errors_in_%_of_r²SCAN's_distance": {"ZBL": 3.9, "Kr–C": 0.7, "Molière": 8.1}, "of_the_methods_but_Hartree–Fock": {"spread_in_%_of_r²SCAN's_distance": 0.1, "against_ZBL": "all stop the atoms closer together"}}]}, "momentum_transfer_cross_section": {"about": "The classical scattering integral of 1 − cos θ over the impact area, at that energy in the centre-of-mass frame, by our own quadrature. A calculated curve counts only where it's positive, so the pair's attraction is left out. The nuclear stopping is the energy that the moving atom loses to one at rest, integrated over the impact area, and so is that area times half its loss in a head-on collision. It's for the elements' mean masses, and leaves out electronic stopping.", "values": [{"energy_eV": 100, "area_Å²": {"r²SCAN": 3.95, "LDA": 3.89, "PBE0": 3.95, "ωB97M-V": 3.97, "MP2": 3.92, "CCSD(T)": 3.97, "ZBL": 4.98, "Kr–C": 4.46, "Molière": 4.93}, "formulas'_errors_in_%_of_r²SCAN's_area": {"ZBL": 26.1, "Kr–C": 12.9, "Molière": 24.9}, "nuclear_stopping": {"Sc on Os": {"energy_in_the_laboratory_eV": 124, "eV_Å²": {"r²SCAN": 151.0, "ZBL": 190.0}}, "Os on Sc": {"energy_in_the_laboratory_eV": 523, "eV_Å²": {"r²SCAN": 639.0, "ZBL": 806.0}}}}, {"energy_eV": 300, "area_Å²": {"r²SCAN": 2.61, "LDA": 2.59, "PBE0": 2.61, "ωB97M-V": 2.61, "MP2": 2.6, "CCSD(T)": 2.61, "ZBL": 3.04, "Kr–C": 2.8, "Molière": 3.21}, "formulas'_errors_in_%_of_r²SCAN's_area": {"ZBL": 16.7, "Kr–C": 7.2, "Molière": 22.9}, "nuclear_stopping": {"Sc on Os": {"energy_in_the_laboratory_eV": 371, "eV_Å²": {"r²SCAN": 299.0, "ZBL": 349.0}}, "Os on Sc": {"energy_in_the_laboratory_eV": 1569, "eV_Å²": {"r²SCAN": 1270.0, "ZBL": 1480.0}}}}, {"energy_eV": 1000, "area_Å²": {"r²SCAN": 1.5, "LDA": 1.49, "PBE0": 1.5, "ωB97M-V": 1.5, "MP2": 1.49, "CCSD(T)": 1.5, "ZBL": 1.65, "Kr–C": 1.53, "Molière": 1.81}, "formulas'_errors_in_%_of_r²SCAN's_area": {"ZBL": 10.1, "Kr–C": 2.3, "Molière": 21.1}, "nuclear_stopping": {"Sc on Os": {"energy_in_the_laboratory_eV": 1236, "eV_Å²": {"r²SCAN": 573.0, "ZBL": 630.0}}, "Os on Sc": {"energy_in_the_laboratory_eV": 5231, "eV_Å²": {"r²SCAN": 2420.0, "ZBL": 2670.0}}}}, {"energy_eV": 3000, "area_Å²": {"r²SCAN": 0.799, "LDA": 0.796, "PBE0": 0.798, "ωB97M-V": 0.799, "ZBL": 0.863, "Kr–C": 0.809, "Molière": 0.951}, "formulas'_errors_in_%_of_r²SCAN's_area": {"ZBL": 8.1, "Kr–C": 1.3, "Molière": 19.1}, "nuclear_stopping": {"Sc on Os": {"energy_in_the_laboratory_eV": 3709, "eV_Å²": {"r²SCAN": 916.0, "ZBL": 990.0}}, "Os on Sc": {"energy_in_the_laboratory_eV": 15694, "eV_Å²": {"r²SCAN": 3880.0, "ZBL": 4190.0}}}}]}, "electronic_states": {"about": "In r²SCAN. The screening is the energy as a share of the bare nuclei's repulsion. The spin is the excess of electrons with one spin over those with the other, or 2S. Where S² is well over S(S + 1), the determinant mixes several spin states, and its spin needn't be the true ground state's. Other methods' spins are given where their lowest configuration's differs. A dipole is positive if the second atom's end is. The next configuration's energy is over the lowest's, and is given only where one that was run lies within 1 eV. It has to differ in its numbers of σ, π, δ or φ electrons, or of doubly filled orbitals.", "values": [{"distance_Å": 0.3, "screening": 0.118, "electrons": "35 σ, 42 π, 16 δ, 4 φ", "spin": 3, "S²": 3.76, "highest_filled_level_eV": -4.12, "dipole_D": -0.51, "spin_in_other_methods": {"ωB97M-V": 1, "Hartree–Fock": 1}, "next_configuration_eV": 0.37, "starts_tried": 19}, {"distance_Å": 0.35, "screening": 0.0918, "electrons": "36 σ, 40 π, 17 δ, 4 φ", "spin": 1, "S²": 0.75, "highest_filled_level_eV": -4.84, "dipole_D": 2.92, "next_configuration_eV": 0.67, "starts_tried": 16}, {"distance_Å": 0.4, "screening": 0.0719, "electrons": "36 σ, 40 π, 17 δ, 4 φ", "spin": 1, "S²": 0.75, "highest_filled_level_eV": -4.62, "dipole_D": 1.78, "next_configuration_eV": 0.81, "starts_tried": 16}, {"distance_Å": 0.45, "screening": 0.0567, "electrons": "36 σ, 40 π, 17 δ, 4 φ", "spin": 1, "S²": 0.76, "highest_filled_level_eV": -2.53, "dipole_D": -0.67, "next_configuration_eV": 0.71, "starts_tried": 14}, {"distance_Å": 0.5, "screening": 0.0453, "electrons": "36 σ, 41 π, 16 δ, 4 φ", "spin": 1, "S²": 0.75, "highest_filled_level_eV": -2.03, "dipole_D": -1.08, "next_configuration_eV": 0.26, "starts_tried": 8}, {"distance_Å": 0.6, "screening": 0.0299, "electrons": "36 σ, 41 π, 16 δ, 4 φ", "spin": 1, "S²": 0.75, "highest_filled_level_eV": -1.92, "dipole_D": -1.1, "next_configuration_eV": 0.29, "starts_tried": 8}, {"distance_Å": 0.7, "screening": 0.0199, "electrons": "37 σ, 40 π, 16 δ, 4 φ", "spin": 1, "S²": 0.75, "highest_filled_level_eV": -2.45, "dipole_D": -2.06, "starts_tried": 6}, {"distance_Å": 0.8, "screening": 0.0131, "electrons": "37 σ, 40 π, 16 δ, 4 φ", "spin": 1, "S²": 0.75, "highest_filled_level_eV": -3.06, "dipole_D": -1.54, "starts_tried": 6}, {"distance_Å": 0.9, "screening": 0.00858, "electrons": "37 σ, 40 π, 16 δ, 4 φ", "spin": 1, "S²": 0.75, "highest_filled_level_eV": -3.2, "dipole_D": -1.67, "starts_tried": 6}, {"distance_Å": 1.0, "screening": 0.00565, "electrons": "37 σ, 40 π, 16 δ, 4 φ", "spin": 1, "S²": 0.75, "highest_filled_level_eV": -3.21, "dipole_D": -2.27, "starts_tried": 6}, {"distance_Å": 1.1, "screening": 0.00368, "electrons": "37 σ, 40 π, 16 δ, 4 φ", "spin": 1, "S²": 0.75, "highest_filled_level_eV": -3.18, "dipole_D": -3.03, "starts_tried": 6}, {"distance_Å": 1.2, "screening": 0.00232, "electrons": "37 σ, 40 π, 16 δ, 4 φ", "spin": 1, "S²": 0.76, "highest_filled_level_eV": -3.16, "dipole_D": -3.74, "starts_tried": 6}, {"distance_Å": 1.3, "screening": 0.00137, "electrons": "37 σ, 40 π, 16 δ, 4 φ", "spin": 1, "S²": 0.76, "highest_filled_level_eV": -3.22, "dipole_D": -4.29, "starts_tried": 6}, {"distance_Å": 1.4, "screening": 0.000715, "electrons": "37 σ, 40 π, 16 δ, 4 φ", "spin": 1, "S²": 0.76, "highest_filled_level_eV": -3.37, "dipole_D": -4.62, "starts_tried": 11}, {"distance_Å": 1.5, "screening": 0.000283, "electrons": "37 σ, 40 π, 16 δ, 4 φ", "spin": 1, "S²": 0.76, "highest_filled_level_eV": -3.61, "dipole_D": -4.77, "starts_tried": 13}, {"distance_Å": 1.6, "screening": 9.67e-06, "electrons": "37 σ, 40 π, 16 δ, 4 φ", "spin": 1, "S²": 0.76, "highest_filled_level_eV": -3.9, "dipole_D": -4.84, "starts_tried": 14}, {"distance_Å": 1.8, "screening": -0.000256, "electrons": "38 σ, 40 π, 15 δ, 4 φ", "spin": 1, "S²": 0.78, "highest_filled_level_eV": -4.04, "dipole_D": -4.39, "next_configuration_eV": 0.28, "starts_tried": 18}, {"distance_Å": 2.0, "screening": -0.000386, "electrons": "38 σ, 40 π, 15 δ, 4 φ", "spin": 1, "S²": 0.81, "highest_filled_level_eV": -3.79, "dipole_D": -4.8, "spin_in_other_methods": {"Hartree–Fock": 3}, "starts_tried": 14}]}, "convergence_with_the_basis": [{"distance_Å": 0.45, "r²SCAN_eV": {"double_zeta": 2926.2, "triple_zeta": 2894.8, "quadruple_zeta": 2891.9}, "triple_over_quadruple_in_%": 0.1}, {"distance_Å": 0.8, "r²SCAN_eV": {"double_zeta": 385.4, "triple_zeta": 375.6, "quadruple_zeta": 374.1}, "triple_over_quadruple_in_%": 0.4}, {"distance_Å": 1.3, "r²SCAN_eV": {"double_zeta": 25.89, "triple_zeta": 24.18, "quadruple_zeta": 23.9}, "triple_over_quadruple_in_%": 1.2}, {"distance_Å": 1.5, "r²SCAN_eV": {"double_zeta": 5.044, "triple_zeta": 4.332, "quadruple_zeta": 4.236}, "triple_over_quadruple_in_%": 2.3}], "against_VASP": {"about": "How close VASP's PAW files can come. These are other runs than those above: r²SCAN without spin and with Fermi smearing of 0.3 eV, for the pair and its atoms, so that both codes treat spin and occupations alike. The values are free energies. VASP had its PBE-made files, a cubic box of 11 Å and the stated cutoff. Its error is against PySCF with all electrons, and includes those of its frozen cores, its overlapping spheres, its cutoff and its box, and that of PySCF's basis. The box's reached 3.5% in tests with Cs, at 3 eV. VASP's error is given as a percentage only where the all-electron repulsion is over 3 eV. A null is a run that didn't converge or finish, as VASP's may not where its spheres overlap far.", "values": [{"distance_Å": 1.0, "all_electrons_eV": 128.1, "VASP_eV": {"Sc and Os at 400 eV": 29.21, "Sc_sv and Os_pv at 400 eV": 203.7, "Sc_sv_GW and Os_sv_GW at 900 eV": 144.6}, "error_in_%": {"Sc and Os at 400 eV": -77.2, "Sc_sv and Os_pv at 400 eV": 59.0, "Sc_sv_GW and Os_sv_GW at 900 eV": 12.8}}, {"distance_Å": 1.1, "all_electrons_eV": 75.2, "VASP_eV": {"Sc and Os at 400 eV": 17.25, "Sc_sv and Os_pv at 400 eV": 124.2, "Sc_sv_GW and Os_sv_GW at 900 eV": 85.89}, "error_in_%": {"Sc and Os at 400 eV": -77.1, "Sc_sv and Os_pv at 400 eV": 65.1, "Sc_sv_GW and Os_sv_GW at 900 eV": 14.2}}, {"distance_Å": 1.2, "all_electrons_eV": 42.73, "VASP_eV": {"Sc and Os at 400 eV": 8.96, "Sc_sv and Os_pv at 400 eV": 72.22, "Sc_sv_GW and Os_sv_GW at 900 eV": 48.24}, "error_in_%": {"Sc and Os at 400 eV": -79.0, "Sc_sv and Os_pv at 400 eV": 69.0, "Sc_sv_GW and Os_sv_GW at 900 eV": 12.9}}, {"distance_Å": 1.3, "all_electrons_eV": 22.53, "VASP_eV": {"Sc and Os at 400 eV": 3.185, "Sc_sv and Os_pv at 400 eV": 39.13, "Sc_sv_GW and Os_sv_GW at 900 eV": 24.79}, "error_in_%": {"Sc and Os at 400 eV": -85.9, "Sc_sv and Os_pv at 400 eV": 73.6, "Sc_sv_GW and Os_sv_GW at 900 eV": 10.0}}, {"distance_Å": 1.4, "all_electrons_eV": 10.11, "VASP_eV": {"Sc and Os at 400 eV": -0.917, "Sc_sv and Os_pv at 400 eV": 18.89, "Sc_sv_GW and Os_sv_GW at 900 eV": 10.89}, "error_in_%": {"Sc and Os at 400 eV": -109.1, "Sc_sv and Os_pv at 400 eV": 86.9, "Sc_sv_GW and Os_sv_GW at 900 eV": 7.7}}, {"distance_Å": 1.5, "all_electrons_eV": 2.694, "VASP_eV": {"Sc and Os at 400 eV": -3.617, "Sc_sv and Os_pv at 400 eV": 7.202, "Sc_sv_GW and Os_sv_GW at 900 eV": 2.99}}, {"distance_Å": 1.6, "all_electrons_eV": -1.539, "VASP_eV": {"Sc and Os at 400 eV": -5.189, "Sc_sv and Os_pv at 400 eV": 0.808, "Sc_sv_GW and Os_sv_GW at 900 eV": -1.379}}, {"distance_Å": 1.8, "all_electrons_eV": -5.158, "VASP_eV": {"Sc and Os at 400 eV": -6.485, "Sc_sv and Os_pv at 400 eV": -4.447, "Sc_sv_GW and Os_sv_GW at 900 eV": -5.111}}, {"distance_Å": 2.0, "all_electrons_eV": -6.104, "VASP_eV": {"Sc and Os at 400 eV": -6.683, "Sc_sv and Os_pv at 400 eV": -5.865, "Sc_sv_GW and Os_sv_GW at 900 eV": -6.099}}, {"distance_Å": 2.2, "all_electrons_eV": -5.853, "VASP_eV": {"Sc and Os at 400 eV": -6.129, "Sc_sv and Os_pv at 400 eV": -5.755, "Sc_sv_GW and Os_sv_GW at 900 eV": -5.846}}]}, "notes_on_the_results": {"doubts": ["At 2 Å a coupled-cluster amplitude is over 0.25, so one determinant describes the pair poorly, and MP2 and CCSD(T) are less sure there.", "At 1.3, 1.4, 1.5, 1.6, 1.8 Å MP2 is over 1.5 eV and over 10% from CCSD(T), so its second order isn't enough there."]}, "run_times": ["a free atom's levels in PySCF, in r²SCAN and then Hartree–Fock, to choose its frozen core, 2 runs (1 atoms): 15 to 20 s each on 16 vCPUs (AMD EPYC).", "all-electron runs of a free atom in PySCF: a search of its configurations in r²SCAN, and then LDA, PBE0, ωB97M-V, Hartree–Fock, MP2 and CCSD(T), 2 runs (1 atoms): 42 to 362 s each on 16 vCPUs (AMD EPYC).", "all-electron runs of the pair at each distance in PySCF: a search of its configurations in r²SCAN, and then LDA, PBE0, ωB97M-V, Hartree–Fock, MP2 and CCSD(T) (2 atoms): 6,998 s on 32 vCPUs (Intel Xeon).", "a search of the pair's configurations, in all-electron Hartree–Fock in PySCF (2 atoms): 4,367 s on 16 vCPUs (AMD EPYC).", "all-electron runs of a free atom in PySCF, from each high-spin filling of its s and d orbitals: r²SCAN, LDA, PBE0, ωB97M-V, Hartree–Fock, MP2 and CCSD(T), 2 runs (1 atoms): 57 to 756 s each on 16 vCPUs (AMD EPYC).", "a wider search of the pair's configurations, in all-electron r²SCAN in PySCF (2 atoms): 418 s on 32 vCPUs (AMD EPYC).", "all-electron r²SCAN single points without spin in PySCF, of the pair and its atoms (2 atoms): 421 s on 16 vCPUs (Intel Xeon)."]}